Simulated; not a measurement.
{"formula": "ThRh2B2C", "space_group": "I4/mmm", "property": "Seebeck coefficient against doping and temperature", "of": {"carriers": "electrons"}, "method": {"name": "Boltzmann equation at a constant relaxation time, on HSE06's bands with spin–orbit coupling, as our own script fitted them to its levels and r²SCAN's", "program": "The DFT code and BoltzTraP2 26.3.1", "known_error": "In our tests on five undoped semimetals at 300 K, it had the wrong sign in two, and missed the measured coefficients by 8 to 79 μV/K, while it gave another, Fe₂VAl, a false gap of about 1 eV. In later tests with the DFT code on ScAs and WSi₂, whose bands overlap by over 1 eV, it had the right signs, and missed their small coefficients by up to 7 μV/K. Our only test on a doped crystal whose bands overlap by over 0.1 eV in r²SCAN was Cu₃SbSe₄, which is really a semiconductor, and there it missed measured coefficients by up to 370 μV/K."}, "notes": ["Each mass is that of one parabolic band with as many electrons and the same conductivity or Seebeck coefficient. Those are of the electrons alone, and count the undoped crystal's own among them.", "The values without an axis are for grains of all orientations side by side.", "While one sign of carrier conducts, the coefficient depends on how the relaxation time changes with energy, and not on its length. The second set of values has scattering in proportion to the density of states, which in doped crystals missed measurements by more, nearly always falling short, and sometimes had the wrong sign. Among undoped semimetals it had the measured sign in CoSi, NbP, NbAs, TaAs and ScAs, but on r²SCAN's bands not in Fe₂VAl.", "Doping only moves the Fermi level in the static crystal's bands, which is crude at 10²¹ per cm³. Phonon drag and polarons are left out, and whether the crystal can be so doped or so heated isn't calculated."], "caution": "Some of these results are doubtful; see the notes after them.", "structure": {"cell": {"a": 3.867, "c": 10.208}, "sites": [["Th", "2a", 0, 0, 0], ["Rh", "4d", 0, 0.5, 0.25], ["B", "4e", 0, 0, 0.3515], ["C", "2b", 0, 0, 0.5]], "relaxed_in": "r²SCAN", "starting_structure": "a calculated one from the Open Quantum Materials Database"}, "values": {"seebeck_coefficient_microvolt_per_K": null}, "ground_state": {"method": "r²SCAN", "program": "dft", "energy_above_hull_meV_per_atom": 0, "magnetic_order": "none"}, "notes_on_the_results": {"notes": ["The interpolation misses further points by about 13 meV, which is more than our check allows. So the figures are only a guide, and aren't counted as this crystal's values.", "The bands are r²SCAN's, corrected by a fit to HSE06's own levels at 77 k-points. Near the edges the fit misses a point that is left out of it by about 29 meV, on average.", "The bands have an overlap of 2.32 eV, against an overlap of 1.83 eV in r²SCAN with spin–orbit coupling. A narrow gap or an overlap can change much with the method, and these results with it. HSE06 places f bands only roughly, so these results would be unreliable if the narrow f bands of Th lay near a band edge, which this calculation doesn't tell.", "Within 0.3 eV of their bottom, the conduction bands have minima at a point near k = (0.41, 0.41, 0) (4 valleys) and at a point near k = (0.04, 0.04, 0) (one valley, 0.09 eV higher). Here k is in the reciprocal axes of the conventional cell. Near the conduction band's bottom the fit misses one of HSE06's own levels by 55 meV, so a valley there may be only the fit's, and the electrons' masses and coefficients may be well off. Valleys with a barrier of under 15 meV between them count as one.", "BoltzTraP2 interpolated the bands from 827 k-points that symmetry leaves distinct, and misses further points in and around the overlap by about 13 meV.", "If the real crystal has a gap, even HSE06 may leave it too narrow or closed, since the structure was relaxed without one, which can move the bonds that set it.", "The undoped crystal's own electrons and holes change the coefficient by 10 μV/K or more up to 10²¹ per cm³ at 300 K, up to 10²¹ at 600 K and up to 10²¹ at 900 K, and the second set's often at heavier doping and lower temperature too. Those values, of which some even have their sign reversed, hang on the overlap, and on giving electrons and holes the same relaxation time.", "The undoped values hang on the overlap, and the coefficient above all on the assumption that electrons and holes have the same relaxation time. At 600 K the two sets disagree even in its sign, so the bands alone don't settle it.", "The highest power factor is sought among the dopings of 10¹⁷ to 10²¹ per cm³ that give the coefficient the carriers' own sign, and leave the Fermi level within 0.5 eV of the overlap. At 300, 600 and 900 K it is still rising at one of those limits. At 300, 600 and 900 K its coefficient is under 100 μV/K in size, so the carriers' own conduction of heat would leave a poor thermoelectric."]}, "run_times": {"this_property": ["r²SCAN+SOC single point with band energies, 11 runs (6 atoms, 800 k-points): from 9 s (bands at 55 k-points) to 18 s (bands at 131 k-points) on 16 vCPUs (AMD EPYC), summing to 2.5 min.", "Gaussian-process model of a hybrid's correction to the bands, 5 runs: 1 to 2 s each on 4 vCPUs (Intel Xeon), summing to 8 s.", "HSE06+SOC single point with band energies, 4 runs (6 atoms, 147 k-points, light settings): from 39 s to 48 s (both of those: bands at 13 k-points) on 16 vCPUs (AMD EPYC), summing to 2.8 min.", "BoltzTraP2, band interpolation and Boltzmann transport (6 atoms, 11 bands, 827 irreducible k-points): 42 s on 4 vCPUs (Intel Xeon).", "BoltzTraP2, band interpolation and search for valleys (6 atoms, 11 bands, 827 irreducible k-points): 30 s on 4 vCPUs (Intel Xeon).", "Together these used 90 vCPU-minutes."]}}